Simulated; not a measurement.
{"formula": "Na3MoO4Cl", "space_group": "P4/nmm", "property": "relaxed structure and ground state", "method": {"name": "r²SCANh", "program": "dft", "in_general": "The crystal is relaxed with density functional theory in a plane-wave PAW code, using r²SCANh, a hybrid of r²SCAN with a tenth of exact exchange, with spin. DFT starts from a learned potential's guess (PET-MAD or PET-OMat) where that lies near the starting structure, and from the starting structure too where the guess goes far. A few collinear magnetic orders are tried wherever a moment survives, and the relaxation keeps the starting symmetry unless such an order lowers it. All this is at 0 K, for perfectly ordered crystals, without zero-point energy, spin–orbit coupling, a Hubbard U or long-range dispersion forces. Here r²SCAN relaxes each crystal first and searches its magnetic orders. r²SCANh then relaxes it again on a coarser k-mesh, and its energy is corrected to the usual mesh by the change that r²SCAN shows between the two. That leaves an error of about 2 meV per atom in an insulator, and up to 20 in a metal. Where both functionals give a crystal no moments and a gap of over 0.15 eV, and r²SCAN shows that the coarser mesh displaces its structure, that is corrected in the same way."}, "values": {"volume_Å3_per_atom": 16.29, "density_g_per_cm3": 2.99, "formation_energy_eV_per_atom": -2.193, "band_gap_eV": 5.75, "least_direct_gap_eV": 5.77, "magnetic_order": "none"}, "structure": {"origin_choice": 2, "cell": {"a": 7.44, "c": 5.298}, "sites": [["Na", "2c", 0.25, 0.25, 0.3567], ["Na", "4d", 0, 0, 0], ["Mo", "2b", 0.75, 0.25, 0.5], ["O", "8i", 0.25, 0.5606, 0.2997], ["Cl", "2c", 0.25, 0.25, 0.8417]], "relaxed_in": "r²SCANh", "starting_structure": "a measured one from the Crystallography Open Database", "before_relaxation": {"space_group": "P4/nmm", "origin_choice": 2, "cell": {"a": 7.494, "c": 5.341}, "sites": [["Na", "2c", 0.25, 0.25, 0.3642], ["Na", "4d", 0, 0, 0], ["Mo", "2b", 0.75, 0.25, 0.5], ["O", "8i", 0.25, 0.5616, 0.3025], ["Cl", "2c", 0.25, 0.25, 0.8478]]}}, "measured": ["Measured at an unlisted temperature: a = 7.494 Å and c = 5.341 Å (Han et al., Journal of Solid State Chemistry, 2016; COD 1561543). The relaxed volume is 2.2% smaller. In the measured cell, the relaxed fractional coordinates put every atom within 0.04 Å of its measured place."], "notes_on_the_results": {"notes": ["Relaxed Na₃MoO₄Cl: space group P4/nmm, 18 atoms in the primitive cell, 16.29 Å³ per atom, 2.99 g/cm³", "Neighbours: Na1 has 4 O at 2.33 Å and 2 Cl at 2.57 and 2.73 Å [NaO₄Cl₂ octahedron, angles 83 to 97°]. Na2 has 4 O at 2.49 Å and 2 Cl at 2.76 Å [NaO₄Cl₂ octahedron, angles 79 to 101°]. Mo has 4 O at 1.76 Å [MoO₄ tetrahedron]. O has 1 Mo at 1.76 Å and 3 Na (1 at 2.33 and 2 at 2.49 Å). Cl has 6 Na (1 at 2.57, 1 at 2.73 and 4 at 2.76 Å). The shortest Na–Na distance is 3.24 Å and Na–Mo 3.73 Å.", "Formation energy: −2.193 eV per atom, from bcc Na (space group Im-3m), bcc Mo (space group Im-3m), O₂ molecules and Cl₂ molecules.", "Magnetism: no moments.", "r²SCAN had relaxed the crystal to 16.38 Å³ per atom.", "Band gap (r²SCANh): 5.75 eV, indirect, from Z to Γ. The least direct gap is 5.77 eV, at Γ. On this structure r²SCAN's gap is 4.88 eV, from A to Γ, and its least direct gap is 4.91 eV."]}, "run_times": {"this_calculation": ["r²SCAN single point, 4 runs (18 atoms): from 4 s (3×3×3 k-mesh) to 10 s (45 k-points, spin-polarised) on 4 vCPUs (AMD EPYC), summing to 31 s.", "r²SCAN relaxation (18 atoms, 45 k-points, 4 steps): 8 s on 4 vCPUs (AMD EPYC).", "r²SCANh relaxation (18 atoms, 3×3×3 k-mesh, 5 steps): 35 s on 16 vCPUs (Intel Xeon).", "r²SCAN single point with band energies (18 atoms, 45 k-points, bands at 44 k-points): 7 s on 16 vCPUs (Intel Xeon).", "r²SCAN single point with band energies (18 atoms, 45 k-points, bands at 23 k-points): 8 s on 4 vCPUs (AMD EPYC).", "r²SCANh single point with band energies (18 atoms, 16 k-points, bands at 1 k-point): 33 s on 16 vCPUs (Intel Xeon).", "Together these used 23 vCPU-minutes."]}}